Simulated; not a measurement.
{"formula": "Rb3CaCe3S8", "space_group": "R-3m", "property": "magnetic ground state among collinear orders", "method": {"name": "r²SCAN+rVV10", "program": "dft", "known_error": "On compounds of Ce, Yb and the actinides in our tests, it told rightly whether a magnet has a net moment or is an antiferromagnet in 29 of 41, and gave moments to 30 of 43 that have no magnetic order. Its competing phases and elements may have used any of our builds. Put on one zero, their energies agreed within 0.13 meV per atom in nine of ten, but about one magnetic run in fifty ended in another state."}, "notes": ["The moments are spins alone, and a site's is that within a sphere whose radius is about 0.4 of its atom's shortest bond.", "The polarisation is averaged over about 0.1 eV.", "r²SCAN leaves the 4f electron of trivalent Ce at the Fermi level, which can make an insulator a metal. A partly filled 4f shell has several states in r²SCAN, and a calculation can end in one that is up to 0.1 eV per atom above the lowest.", "r²SCAN+rVV10 can give a metal moments that are too large, or that the real one lacks, and can choose the wrong order.", "The moment on Ce is the spin alone, without the orbital moment, which opposes the spin and is usually larger."], "caution": "Some of these results are doubtful; see the notes after them.", "structure": {"cell": {"a": 8.235, "c": 22.874}, "sites": [["Rb", "9d", 0.5, 0, 0.5], ["Ca", "3a", 0, 0, 0], ["Ce", "9e", 0.5, 0, 0], ["S", "6c", 0, 0, 0.2678], ["S", "18h", 0.1619, 0.8381, 0.6034]], "relaxed_in": "r²SCAN+rVV10", "starting_structure": "a calculated one from the Alexandria database"}, "values": {"magnetic_order": "ferromagnetic", "kind_of_order_is_decided_in_this_method": false, "net_moment_μB_per_formula_unit": 1.0, "magnetisation_T": 0.026, "site_moments_μB": {"Ce": 0.39}, "spin_polarisation_at_fermi_level_percent": 100, "whole_band_gap_of_the_insulating_spin_eV": 1.84, "list_of_orders": [{"order": "parallel spins", "energy_meV_per_magnetic_atom": 0}, {"order": "spins opposed in 1/3 of the Ce–Ce pairs at 4.11 Å and 5/6 at 8.00 Å", "energy_meV_per_magnetic_atom": 1.7}, {"order": "spins opposed in 1/3 of the Ce–Ce pairs at 4.11 Å and 2/3 at 8.00 Å", "energy_meV_per_magnetic_atom": 1.7}, {"order": "spins opposed in 2/3 of the Ce–Ce pairs at 4.11 Å and 1/3 at 8.00 Å", "energy_meV_per_magnetic_atom": 3.5}]}, "ground_state": {"method": "r²SCAN+rVV10", "program": "dft", "energy_above_hull_meV_per_atom": 48}, "notes_on_the_results": {"notes": ["By their coarse meshes of k-points, the list's energies can be several meV off.", "The magnetic order is undecided, since the lowest states are too close to rank with confidence. One of them has opposed spins and no net moment, and the values are for another.", "This is the lowest state found from seven collinear starts. The list's distances and energies, per Ce, are from rougher runs with fewer k-points, on the structure relaxed from parallel spins. With the two compared states relaxed and with the full k-points, the best other state (spins opposed in 1/3 of the pairs at 4.11 Å and 2/3 at 8.00 Å) lies 1.7 meV per Ce higher. The list leaves out further states, from +3.6 up.", "The ground state's Fermi level lies less than 0.1 eV above a gap of about 1.0 eV, with 1 electron between them for every 15 atoms, and less than 0.1 eV below a gap of about 0.4 eV, with 2 holes between them for every 15 atoms. It is a half-metal, with its gap in the minority spin."]}}